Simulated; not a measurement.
{"material": "amorphous SiO₂/largely crystalline HfO₂ with an oxide layer of 50% B and 50% Ca, at 10.9×10¹⁴ cations/cm²", "family": "thinner and thicker dipole layers between amorphous silica and largely crystalline hafnia", "design": {"dopant": "B", "codopant": "Ca", "share": 50, "cations": 12}, "added_cations_1e14_per_cm2": {"B": 5.44, "Ca": 5.44}, "method": "Learned potentials made this structure. NEP89 quenched the two films, and PET-MAD relaxed them, and then, with every mass set to 25 u, melted the middle of the stack at 5000 K, held it at 3200 K for 4.5 ps, cooled it to 1400 K in 9 ps and then to 100 K, and relaxed it. r²SCAN at 500 eV (PAW, Γ point, dipole correction) then relaxed it for up to 12 steps, towards 0.12 eV/Å. Atoms tagged 0 stayed where the potentials put them, and those tagged 2 moved as one body. The undoped stacks' and crystalline oxides' values were calculated beforehand in the DFT code, with the same PAW files. A threshold shift is the vacuum step of a blank, which is the same stack with a layer of HfO₂, less this stack's. The blank's layer has as many cations as this one. What HSE06 adds to the blank is taken from a blank with eight. No cell was tested for whether bonds still join the silica to the hafnia.", "check_against_measurements": "At this dose the method failed its check. With La, Al and Y, mean shifts from the blank were 0.37 V off, where predicting no shift gives 0.29, though the three came out in the measured order. From the stack with no layer, which wasn't the check's zero, they were 0.20 V off. The measured values were interpolated or scaled from other doses, and the other elements and quantities are unchecked at this one. No measured shift was compared for B. No measured shift was compared for Ca.", "limits": "There is no silicon channel, gate metal or fixed charge, and the layer was put at the interface by hand. The potentials have no explicit long-range electrostatics. PET-MAD's energies favour large dipoles more than r²SCAN's do, so it probably exaggerates differences between layers. The slab's free faces can set its gap. The melt's height is fixed by an assumed volume for each oxide, which the added thickness mostly repeats.", "note": "This is one small glass. Its step scatters from glass to glass by 0.6 to 1.2 V, depending on the layer, so only the mean of many is a prediction. A state's shares are as the DFT code divides it among the atoms, and another division would give other shares.", "zero_of_the_shifts": "The blank only adds HfO₂ to HfO₂, which should shift nothing, yet its vacuum step lies 0.41 ± 0.05 V from that of the stack with no layer, for an unknown cause. So the zero of these shifts is unsure by about that much, and those from the blank were mostly more negative than the measured ones.", "threshold_shift_of_all_cells_V": {"mean": -0.853, "standard_error": 0.074, "cells": 128, "mean_from_the_stack_with_no_layer": -0.443}, "r2SCAN": {"vacuum_step_hafnia_less_silica_eV": -2.079, "slab_gap_eV": 3.702, "highest_filled_state_shares": {"Si": 0.04, "O": 0.94, "Hf": 0.0, "B": 0.0, "Ca": 0.02}, "lowest_empty_state_shares": {"Si": 0.0, "O": 0.38, "Hf": 0.62, "B": 0.0, "Ca": 0.0}, "threshold_shift_V": 0.576, "largest_force_left_eV_per_angstrom": 0.118, "dopants": {"B": {"effective_coordination_number": 2.92, "oxygen_bond_angstrom": 1.371, "share_of_its_oxygens_on_Si": 0.5, "share_of_its_oxygens_on_Hf": 0.12}, "Ca": {"effective_coordination_number": 5.08, "oxygen_bond_angstrom": 2.346, "share_of_its_oxygens_on_Si": 0.42, "share_of_its_oxygens_on_Hf": 0.46}}, "Si_O_Si_bridges": 41, "oxygens_on_one_Si": 14, "O_O_bonds": 0}, "structure_from_the_learned_potentials": {"cell_angstrom": [10.5, 10.5, 30.0], "elements": "Si O O Si O O Si O O O O O O O O O O O Si Si O Si O O O O Si Si O O Si O O Si Si O Si O Si Si O O O O Si Si O O O O O O O Si Si O O O Si Si Si O O Si O O O Si O O O Si O O O O Hf O O O O Hf O O O O Hf O O O O O O Hf O Hf O O Hf O O O O Hf Hf Hf Hf Hf O Hf Hf Hf Hf O Hf Hf Hf O Hf O O O O Hf O Hf O O O O O O O O O O Hf O O Hf O Hf O O O O B Ca O O O O O O B B O O Ca B O B B O Ca O Ca O Ca O Ca", "tags": "001001101000110110010000100110111011001001111000011011011100100101110101111211211112112222121222212212221121211121221122111221112212122211222112111111111111111111111111111", "positions_angstrom": [[9.808, 4.388, 6.213], [6.827, 3.411, 8.007], [4.43, 5.473, 12.381], [0.954, 9.727, 6.661], [6.502, 7.398, 5.665], [4.96, 6.575, 10.017], [2.89, 4.375, 9.283], [2.878, 5.903, 8.569], [8.515, 7.943, 9.948], [0.759, 0.532, 5.675], [5.803, 4.938, 6.217], [9.678, 7.114, 7.668], [7.364, 0.465, 15.541], [9.002, 9.297, 15.578], [9.866, 4.404, 7.828], [3.422, 8.528, 9.485], [1.918, 9.776, 11.256], [4.779, 7.23, 7.502], [6.358, 0.833, 6.649], [6.018, 0.665, 11.148], [8.28, 4.0, 5.819], [10.03, 7.358, 6.105], [0.396, 3.266, 5.72], [7.738, 0.859, 7.547], [9.637, 5.444, 12.528], [0.888, 8.255, 5.979], [6.811, 3.658, 6.41], [8.561, 9.462, 10.626], [4.586, 10.329, 11.251], [4.859, 0.7, 7.365], [0.035, 4.137, 9.294], [6.816, 6.062, 12.031], [4.956, 3.029, 15.53], [3.263, 0.778, 7.799], [5.768, 3.189, 9.241], [3.01, 4.096, 10.896], [3.914, 7.117, 8.845], [10.159, 9.804, 7.683], [0.486, 5.884, 11.805], [6.037, 6.415, 6.86], [4.265, 3.652, 8.826], [0.958, 9.521, 13.667], [5.935, 1.683, 9.82], [1.541, 3.646, 8.858], [5.508, 5.629, 11.168], [0.844, 1.93, 6.525], [7.196, 6.24, 8.018], [6.655, 10.052, 5.668], [10.175, 5.834, 5.539], [0.858, 5.648, 18.644], [0.439, 5.495, 10.218], [2.39, 1.992, 7.088], [9.697, 9.405, 11.794], [9.393, 7.811, 16.132], [7.415, 8.677, 6.062], [7.065, 9.89, 11.039], [9.615, 3.236, 10.195], [3.119, 0.715, 9.398], [9.21, 0.554, 8.194], [8.287, 7.394, 8.437], [0.752, 9.037, 12.116], [6.299, 2.237, 5.804], [8.869, 8.301, 5.417], [3.28, 9.918, 10.37], [10.222, 1.77, 7.725], [6.485, 1.63, 12.324], [8.104, 6.897, 15.659], [2.457, 0.98, 16.088], [7.6, 8.695, 7.704], [9.055, 0.224, 9.74], [2.43, 9.941, 7.329], [3.113, 4.518, 12.453], [4.331, 9.628, 19.408], [7.327, 4.478, 13.732], [6.07, 2.605, 20.573], [6.221, 8.952, 24.571], [4.566, 0.997, 20.291], [6.262, 5.125, 21.041], [2.723, 8.954, 24.573], [3.124, 5.93, 16.774], [4.863, 4.784, 18.538], [4.59, 6.789, 18.12], [9.303, 2.652, 20.381], [4.467, 6.549, 22.569], [5.936, 0.94, 18.697], [8.202, 0.018, 18.669], [4.466, 2.551, 24.145], [9.719, 6.513, 24.53], [0.969, 9.273, 22.76], [2.719, 3.7, 24.583], [9.759, 8.002, 17.69], [6.217, 1.258, 24.516], [1.976, 8.776, 17.074], [2.72, 10.388, 23.04], [0.962, 1.303, 22.56], [6.221, 10.389, 23.043], [4.465, 1.298, 22.559], [8.024, 8.338, 19.966], [9.721, 10.393, 23.046], [9.721, 8.956, 24.578], [0.945, 2.997, 19.128], [4.47, 9.271, 22.754], [7.97, 1.302, 22.564], [4.471, 7.805, 24.15], [0.677, 1.492, 20.365], [7.701, 1.396, 20.313], [0.967, 2.551, 24.15], [1.49, 6.915, 17.131], [6.214, 3.7, 24.573], [1.299, 6.462, 20.432], [9.733, 4.237, 19.046], [2.4, 9.544, 18.857], [7.972, 7.805, 24.15], [9.884, 5.552, 20.791], [6.218, 5.14, 23.049], [2.718, 5.14, 23.055], [4.61, 4.189, 20.448], [2.911, 0.74, 17.582], [0.97, 7.807, 24.155], [9.717, 1.26, 24.52], [2.878, 7.345, 19.033], [2.802, 5.162, 20.905], [0.892, 8.393, 20.044], [9.719, 5.143, 23.056], [7.973, 6.551, 22.568], [9.668, 9.249, 19.367], [9.621, 0.127, 20.936], [6.341, 10.418, 20.95], [7.97, 4.025, 22.763], [7.974, 9.274, 22.758], [3.655, 2.652, 19.628], [2.72, 6.512, 24.526], [5.814, 7.274, 19.681], [2.715, 1.258, 24.511], [0.969, 4.026, 22.768], [6.223, 6.509, 24.52], [7.592, 6.427, 20.361], [5.699, 8.26, 17.35], [4.465, 4.022, 22.758], [7.968, 2.554, 24.15], [9.717, 3.702, 24.582], [6.327, 9.287, 18.944], [2.504, 0.375, 20.701], [0.965, 6.554, 22.572], [0.545, 0.211, 18.765], [6.233, 6.54, 14.284], [6.77, 5.642, 13.385], [2.579, 3.757, 17.84], [9.997, 4.326, 16.914], [8.801, 2.889, 15.446], [2.906, 0.038, 14.788], [1.678, 5.185, 12.751], [2.646, 2.589, 15.727], [0.885, 0.543, 15.598], [9.042, 3.374, 16.676], [1.553, 10.283, 14.586], [8.431, 2.827, 17.812], [8.064, 5.345, 18.84], [8.166, 3.91, 11.583], [7.017, 7.421, 14.931], [0.153, 6.96, 15.556], [7.658, 9.71, 15.276], [3.756, 3.056, 14.932], [6.827, 8.751, 14.772], [6.05, 2.879, 17.618], [3.455, 3.439, 13.633], [6.769, 2.29, 14.336], [6.104, 4.236, 10.485], [9.331, 0.812, 16.704], [0.9, 7.455, 11.927], [9.491, 5.034, 14.67]]}, "structure_after_r2SCAN": {"cell_angstrom": [10.5, 10.5, 30.0], "elements": "Si O O Si O O Si O O O O O O O O O O O Si Si O Si O O O O Si Si O O Si O O Si Si O Si O Si Si O O O O Si Si O O O O O O O Si Si O O O Si Si Si O O Si O O O Si O O O Si O O O O Hf O O O O Hf O O O O Hf O O O O O O Hf O Hf O O Hf O O O O Hf Hf Hf Hf Hf O Hf Hf Hf Hf O Hf Hf Hf O Hf O O O O Hf O Hf O O O O O O O O O O Hf O O Hf O Hf O O O O B Ca O O O O O O B B O O Ca B O B B O Ca O Ca O Ca O Ca", "tags": "001001101000110110010000100110111011001001111000011011011100100101110101111211211112112222121222212212221121211121221122111221112212122211222112111111111111111111111111111", "positions_angstrom": [[9.808, 4.388, 6.213], [6.827, 3.411, 8.007], [4.435, 5.407, 12.331], [0.954, 9.727, 6.661], [6.502, 7.398, 5.665], [4.962, 6.561, 9.995], [2.877, 4.368, 9.262], [2.878, 5.903, 8.569], [8.503, 7.954, 9.948], [0.759, 0.532, 5.675], [5.803, 4.938, 6.217], [9.678, 7.114, 7.668], [7.06, 0.536, 15.469], [8.726, 9.399, 15.381], [9.866, 4.404, 7.828], [3.435, 8.529, 9.493], [1.893, 9.732, 11.25], [4.779, 7.23, 7.502], [6.358, 0.833, 6.649], [5.994, 0.677, 11.14], [8.28, 4.0, 5.819], [10.03, 7.358, 6.105], [0.396, 3.266, 5.72], [7.738, 0.859, 7.547], [9.615, 5.315, 12.52], [0.888, 8.255, 5.979], [6.811, 3.658, 6.41], [8.533, 9.472, 10.621], [4.556, 10.357, 11.266], [4.859, 0.7, 7.365], [0.022, 4.131, 9.29], [6.783, 6.122, 12.015], [4.726, 3.133, 15.585], [3.263, 0.778, 7.799], [5.769, 3.19, 9.232], [2.962, 4.055, 10.872], [3.914, 7.117, 8.845], [10.159, 9.804, 7.683], [0.431, 5.861, 11.8], [6.037, 6.415, 6.86], [4.265, 3.652, 8.826], [0.907, 9.516, 13.66], [5.914, 1.681, 9.807], [1.526, 3.645, 8.842], [5.522, 5.62, 11.135], [0.844, 1.93, 6.525], [7.196, 6.24, 8.018], [6.655, 10.052, 5.668], [10.175, 5.834, 5.539], [0.51, 5.816, 18.578], [0.412, 5.491, 10.212], [2.39, 1.992, 7.088], [9.656, 9.453, 11.796], [9.11, 7.95, 16.021], [7.415, 8.677, 6.062], [7.036, 9.902, 11.036], [9.6, 3.225, 10.186], [3.099, 0.711, 9.399], [9.21, 0.554, 8.194], [8.287, 7.394, 8.437], [0.696, 9.035, 12.109], [6.299, 2.237, 5.804], [8.869, 8.301, 5.417], [3.26, 9.916, 10.376], [10.222, 1.77, 7.725], [6.486, 1.666, 12.295], [7.823, 7.017, 15.598], [2.198, 1.123, 16.047], [7.6, 8.695, 7.704], [9.03, 0.23, 9.736], [2.43, 9.941, 7.329], [3.078, 4.519, 12.406], [4.006, 9.789, 19.321], [7.144, 4.53, 13.734], [5.734, 2.758, 20.529], [5.868, 9.109, 24.504], [4.236, 1.148, 20.218], [5.909, 5.29, 20.973], [2.369, 9.112, 24.506], [2.809, 6.072, 16.719], [4.515, 4.967, 18.516], [4.266, 6.957, 18.063], [8.961, 2.787, 20.299], [4.114, 6.706, 22.502], [5.642, 1.111, 18.657], [7.875, 0.142, 18.584], [4.112, 2.708, 24.078], [9.366, 6.67, 24.463], [0.616, 9.431, 22.693], [2.366, 3.857, 24.516], [9.454, 8.211, 17.574], [5.864, 1.416, 24.449], [1.698, 8.921, 17.008], [2.366, 10.546, 22.973], [0.608, 1.46, 22.493], [5.868, 10.547, 22.976], [4.112, 1.456, 22.493], [7.718, 8.453, 19.886], [9.367, 10.55, 22.979], [9.368, 9.114, 24.511], [0.636, 3.173, 19.121], [4.117, 9.429, 22.687], [7.616, 1.46, 22.497], [4.118, 7.962, 24.083], [0.336, 1.636, 20.3], [7.361, 1.525, 20.249], [0.614, 2.708, 24.083], [1.193, 7.065, 17.066], [5.861, 3.857, 24.506], [0.958, 6.617, 20.363], [9.4, 4.373, 18.986], [2.071, 9.695, 18.798], [7.619, 7.963, 24.084], [9.524, 5.706, 20.717], [5.864, 5.297, 22.982], [2.365, 5.298, 22.989], [4.261, 4.335, 20.409], [2.572, 0.91, 17.566], [0.617, 7.964, 24.088], [9.364, 1.418, 24.454], [2.547, 7.496, 18.983], [2.447, 5.306, 20.843], [0.556, 8.544, 19.979], [9.366, 5.3, 22.99], [7.619, 6.708, 22.501], [9.335, 9.397, 19.296], [9.268, 0.272, 20.866], [6.002, 10.553, 20.888], [7.617, 4.182, 22.696], [7.62, 9.431, 22.691], [3.346, 2.804, 19.543], [2.366, 6.669, 24.459], [5.49, 7.445, 19.614], [2.362, 1.415, 24.444], [0.615, 4.184, 22.701], [5.869, 6.667, 24.454], [7.264, 6.555, 20.289], [5.384, 8.416, 17.276], [4.112, 4.18, 22.691], [7.614, 2.711, 24.083], [9.364, 3.859, 24.515], [6.01, 9.433, 18.866], [2.168, 0.532, 20.64], [0.612, 6.711, 22.505], [0.208, 0.37, 18.694], [5.99, 6.587, 14.209], [6.605, 5.692, 13.35], [2.257, 3.913, 17.803], [9.731, 4.417, 16.862], [8.625, 2.922, 15.382], [2.749, 0.177, 14.802], [1.687, 5.251, 12.71], [2.4, 2.728, 15.679], [0.666, 0.641, 15.5], [8.8, 3.44, 16.61], [1.416, 10.355, 14.554], [8.143, 2.931, 17.727], [7.706, 5.452, 18.764], [8.143, 3.731, 11.631], [6.733, 7.506, 14.848], [-0.13, 7.078, 15.484], [7.359, 9.797, 15.146], [3.557, 3.143, 14.929], [6.515, 8.83, 14.673], [5.767, 3.109, 17.665], [3.36, 3.434, 13.596], [6.508, 2.378, 14.324], [6.135, 4.231, 10.471], [9.047, 0.876, 16.597], [0.754, 7.449, 11.943], [9.247, 5.125, 14.652]]}, "run_times": ["melt and quench of 2 cells with the learned potential PET-MAD, 64 runs (171 atoms): 2,069 to 6,524 s each on 4 vCPUs (AMD EPYC, Intel Xeon).", "r²SCAN relaxation, 128 runs (171 atoms): 123 to 849 s each on 16 vCPUs (AMD EPYC, Intel Xeon).", "HSE06 single point, 4 runs (171 atoms): 473 to 707 s each on 16 vCPUs (AMD EPYC)."]}